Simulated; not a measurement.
{"formula": "Ba2Cd(BO3)2", "space_group": "C2/m", "property": "orbital make-up of the electronic states", "method": {"name": "r²SCAN, with Löwdin's projections of the states", "program": "our DFT code", "known_error": "In our tests on 61 crystals, our DFT code and VASP agreed within 0.05 eV on a centre and 1 point on a share nine times in ten, but another choice of orbitals often changes a share by 10 to 60% of itself, and typically moves a centre by 0.1 eV, or by 0.3 for an early metal's d and 0.7 for a metal's p."}, "notes": ["Our DFT code projects the states on free atoms' orbitals, made orthogonal by Löwdin's method, and our own script averages over energy, so counts and shares are approximate.", "A shell's centre is the mean energy of the middle 80% of its filled states, over all its element's atoms, and its marks are the means around their 10% and 90% points. Its count includes its share of the bonds, so a formally empty shell has one too.", "What a shell has below the lowest energy that is counted, as in the 2s bands of N, O and F, is left out, so its count can be short.", "In our tests against measurement (in arXiv:1505.05245 and arXiv:2007.11150), r²SCAN put the d states of Zn and Cd 1.6 to 3.2 eV too high.", "Energies are from the valence-band top, and states are counted down to −12 eV, or −17 for Ba 5p and Cd 4d. A shell may have gaps between its marks, so its centre is a mean and needn't be a level. Weight in a distant band can pull a mark far out, and the centre too.", "The shares of the highest filled and the lowest empty state are means over any states that are degenerate with them. Those within 0.3 eV can differ, since a flatter band nearby can outweigh that state.", "The empty d shell of Ba is projected on for the shares, and not for the counts.", "The d shell of Ba is wide enough to take in part of the neighbours' states, so its weight in the filled states can be too high.", "These states are calculated without spin–orbit coupling, which would split Ba 5p.", "The remaining notes are on the crystal's structure and ground state.", "The gap in r²SCAN is typically 20 to 30% too narrow, by our tests."], "caution": "Some of these results are doubtful; see the notes after them.", "structure": {"cell": {"a": 9.696, "b": 5.375, "c": 6.561, "beta": 118.63}, "sites": [["Ba", "4i", 0.2106, 0, 0.687], ["Cd", "2a", 0, 0, 0], ["B", "4i", 0.4396, 0, 0.241], ["O", "4i", 0.2816, 0, 0.1732], ["O", "8j", 0.0213, 0.278, 0.2741]], "relaxed_in": "r²SCAN", "starting_structure": "a calculated one from the Materials Project"}, "values": {"filled_shells": {"Ba 5p": {"electrons_per_atom": 5.9, "centre_eV": -10.6, "lower_mark_eV": -11.0, "upper_mark_eV": -9.3}, "Cd 4d": {"electrons_per_atom": 9.9, "centre_eV": -6.51, "lower_mark_eV": -7.1, "upper_mark_eV": -4.4}, "B 2p": {"electrons_per_atom": 1.1, "centre_eV": -3.97, "lower_mark_eV": -6.2, "upper_mark_eV": -2.7}, "O 2p": {"electrons_per_atom": 5.2, "centre_eV": -2.36, "lower_mark_eV": -5.6, "upper_mark_eV": -0.5}}, "shares_within_0.3_eV_of_the_valence_band_top_percent": {"O 2p": 93, "Cd 4d": 2, "Ba 5d": 2, "the rest": 2}, "shares_within_0.3_eV_of_the_conduction_band_bottom_percent": {"O 2p": 5, "B 2p": 4, "Ba 5d": 2, "the rest": 89}, "shares_of_the_highest_filled_state_percent": {"O 2p": 92, "Cd 4d": 5, "Ba 5d": 1, "the rest": 2}, "shares_of_the_lowest_empty_state_percent": {"B 2p": 4, "O 2p": 3, "Ba 5d": 2, "the rest": 92}}, "ground_state": {"method": "r²SCAN", "program": "our DFT code", "energy_above_hull_meV_per_atom": 0, "magnetic_order": "none"}, "notes_on_the_results": {"notes": ["The highest energy at which Ba 5p holds most of the states is −10.14 eV, and the next band begins 2.75 eV above that.", "The rest of the states lies in shells that aren't named, such as most elements' outer s, or in no orbital, as between the atoms. At the conduction-band bottom it is so large that the named shells are a poor description. Most metals' empty p shells aren't projected on, so their neighbours' counts and shares take in part of that weight."]}, "run_times": {"this_property": ["Our DFT code, r²SCAN single point with density of states, 2 runs (11 atoms, 180 k-points, 1,690-point k-mesh for the density of states): 19 to 24 s each on 16 vCPUs (AMD EPYC).", "Of these, the runs added for the analysis of the shells (methods run: r²SCAN) used 6.4 vCPU-minutes.", "Of these, the runs added for the analysis of the band edges (methods run: r²SCAN) used 5.1 vCPU-minutes.", "A calculation may also rest on runs that weren't added for it."]}}